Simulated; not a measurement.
{"formula": "BaV10O15", "space_group": "Cmce", "property": "electronic permittivity and Born charges", "method": {"name": "HSE06 perturbation theory, with the ions held, on the structure from r²SCAN+U (U = 1 eV on V), in its magnetic order and averaged over that order's domains", "program": "dft", "known_error": "In our tests of HSE06 on 15 magnetic insulators, beside four in which it gave no value or didn't finish, the electronic permittivity was typically 6% from the measured one, and no crystal's mean error was much over 10%, except in two compounds of Eu, whose values were 20 and 51% too high."}, "notes": ["The structure's stability wasn't tested in HSE06.", "The remaining notes are on the crystal's structure and ground state.", "In our tests on oxides, the gap in r²SCAN with a U missed measured ones by 0.5 eV on average, and was about as often too wide as too narrow.", "r²SCAN+U can choose the wrong magnetic order, or give one to a crystal that really has none."], "caution": "Some of these results are doubtful; see the notes after them.", "values": {"electronic_permittivity": null, "refractive_index": null, "principal_refractive_indices": null, "birefringence": null, "reflectance_below_the_gap": null, "electronic_polarisability_Å3_per_formula_unit": null, "electronic_permittivity_tensor": null, "born_charges_e": null}, "structure": {"cell": {"a": 11.58, "b": 10.174, "c": 9.547}, "sites": [["Ba", "4a", 0, 0, 0], ["V", "8f", 0, 0.1773, 0.3687], ["V", "16g", 0.1248, 0.0861, 0.6416], ["V", "16g", 0.2442, 0.166, 0.1186], ["O", "4b", 0.5, 0, 0], ["O", "8d", 0.2601, 0, 0], ["O", "8e", 0.25, 0.3223, 0.25], ["O", "8f", 0, 0.1573, 0.7542], ["O", "16g", 0.123, 0.2381, 0.5032], ["O", "16g", 0.1258, 0.0866, 0.2578]], "relaxed_in": "r²SCAN+U (U = 1 eV on V)", "starting_structure": "a measured one from the Crystallography Open Database"}, "ground_state": {"method": "r²SCAN+U", "program": "dft", "energy_above_hull_meV_per_atom": 0, "magnetic_order": "antiferromagnetic", "kind_of_order_is_decided_in_this_method": false}, "notes_on_the_results": {"notes": ["The numbers that follow are only as calculated, and are too unsure to count as results. The response to a field didn't converge with the k-points of our usual mesh, and a run on a finer one gave no result.", "Electronic permittivity ε∞, with the ions held: 5.63 along a, 5.57 along b and 9.52 along c, with a mean of 6.91. Well below the gap and above the vibrations, the mean gives a refractive index of 2.628, and the birefringence is 0.724.", "Born charges in e, as means over directions, with their range over an element's sites: Ba +3.04, V +2.17 to +4.02, O −3.07 to −1.39.", "Where the gap without exact exchange is narrow or closed, as it is here, HSE06's electronic permittivity can be far off.", "The remaining notes are on the crystal's structure and ground state.", "The magnetic order is undecided, since the lowest states are too close to rank with confidence.", "In its magnetic order, a distortion strains the crystal by up to 0.3% and shifts atoms by up to 0.01 Å, which is averaged out in the structure that is given."]}, "run_times": {"this_property": ["HSE06 single point (52 atoms, 16 k-points, spin-polarised): 1.7 h on 16 vCPUs (AMD EPYC).", "HSE06 DFPT permittivity and Born charges with their ground state (52 atoms, 16 k-points, spin-polarised): 9.4 h on 32 vCPUs (AMD EPYC).", "PBEsol+U single point, 3 runs (52 atoms, spin-polarised): from 25 s (16 k-points) to 86 s (72 k-points) on 16 vCPUs (AMD EPYC), summing to 2.3 min.", "PBEsol+U search for the lowest filling of the orbitals (52 atoms, 6 k-points, spin-polarised, light settings): 3.8 min on 16 vCPUs (AMD EPYC).", "PBEsol+U single point with band energies, 3 runs (52 atoms, 72 k-points, spin-polarised): from 1.8 min (bands at 9 k-points) to 4.9 min (bands at 96 k-points) on 16 vCPUs (AMD EPYC), summing to 9.6 min.", "HSE06 DFPT permittivity and Born charges with their ground state, unfinished (52 atoms, 60 k-points, spin-polarised): 20 h on 32 vCPUs (AMD EPYC).", "Together these used 972 vCPU-hours."]}}